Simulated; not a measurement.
{"formula": "HfZrO4", "space_group": "P4/nbm", "property": "lattice thermal conductivity", "of": {"temperature_K": 300}, "method": {"name": "harmonic phonons by finite displacements in r²SCAN", "program": "Our DFT code for the forces and phonopy 4.13 for the interpolation, with our own scripts for the force constants and sums", "known_error": "In our tests of r²SCAN, 11 of 136 crystals with a measured structure had an imaginary mode, and in 7 crystals whose lowest mode was at 20i to 73i cm⁻¹, VASP's lay within 9 cm⁻¹ of it."}, "notes": ["The values leave out spin–orbit coupling.", "The remaining notes are on the crystal's structure and ground state.", "The gap in r²SCAN is typically 20 to 30% too narrow, by our tests."], "caution": "Some of these results are doubtful; see the notes after them.", "values": {"conductivity_W_per_m_K": null}, "structure": {"origin_choice": 2, "cell": {"a": 5.111, "c": 5.081}, "sites": [["Hf", "2a", 0.25, 0.25, 0], ["Zr", "2d", 0.75, 0.25, 0.5], ["O", "8m", 0.0308, 0.9692, 0.243]], "relaxed_in": "r²SCAN", "starting_structure": "a calculated one from the Alexandria database"}, "ground_state": {"method": "r²SCAN", "program": "our DFT code", "energy_above_hull_meV_per_atom": 49, "magnetic_order": "none"}, "notes_on_the_results": {"notes": ["No conductivity was calculated, since the Boltzmann equation needs every phonon to be real.", "There are imaginary modes at 1 of the 6 wavevectors that were calculated. The lowest calculated mode is 140i cm⁻¹ at Γ. It has 100% of its kinetic energy on O, and moves the atoms mostly perpendicular to c. O moves furthest. So the crystal would distort at 0 K, unless zero-point motion prevents it. Heat can make such a structure stable, which harmonic phonons can't show.", "The remaining notes are on the crystal's structure and ground state.", "Another structure of this formula, one from the Materials Project in space group I4_1md, lies 11 meV per atom below the crystal."]}, "run_times": {"this_property": ["Our DFT code, r²SCAN single point, 9 runs (12 atoms, 128 k-points): 11 to 24 s each on 4 vCPUs (AMD EPYC), summing to 3.0 min.", "Our DFT code, r²SCAN single point, 19 runs (24 atoms): from 9 s to 18 s (both of those: 64 k-points) on 16 vCPUs (AMD EPYC), summing to 4.3 min.", "Our DFT code, r²SCAN DFPT permittivity and Born charges with their ground state (12 atoms, 5×5×5 k-mesh, further k-points of its own for the field's response): 8 s on 16 vCPUs (AMD EPYC).", "phonopy, phonon spectrum and thermal properties from given force constants (12 atoms): 2 s on 4 vCPUs (AMD EPYC).", "phonopy, phonon density of states from given force constants (12 atoms): 2 s on 4 vCPUs (AMD EPYC).", "Together these used 84 vCPU-minutes."]}}